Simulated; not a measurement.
{"formula": "MnAgZn3", "space_group": "Cmcm", "property": "Bader charges", "method": {"name": "r²SCAN, with Bader's analysis of the density", "program": "our DFT code", "known_error": "In our tests on over 100 crystals, our DFT code's and VASP's mean charges of an element differed by 0.01 e in the median, and by about 0.3 e at most, in perchlorates, where our DFT code's match a calculation with all the electrons."}, "notes": ["Sites are numbered by element in the order of the structure's list, and are given only where an element's atoms differ by 0.05 e or more.", "A Bader charge is not an oxidation state: in a salt it's usually smaller, and in an alloy it also counts how the atoms share the space.", "Our own script averages the atoms' charges, and gives any maximum of the density on a bond between two like atoms of a non-metal or metalloid to those atoms.", "Electrons between the atoms, as in an electride, count as an atom's unless the density has a maximum there.", "The remaining notes are on the crystal's structure and ground state.", "r²SCAN can give a metal moments that are too large, or that the real one lacks, and can choose the wrong order."], "structure": {"cell": {"a": 2.801, "b": 24.95, "c": 4.252}, "sites": [["Mn", "4c", 0, 0.0742, 0.25], ["Ag", "4c", 0, 0.7818, 0.25], ["Zn", "4c", 0, 0.3788, 0.25], ["Zn", "4c", 0, 0.4763, 0.25], ["Zn", "4c", 0, 0.6738, 0.25]], "relaxed_in": "r²SCAN", "starting_structure": "a calculated one from the Alexandria database"}, "values": {"mean_charges_e": {"Mn": 0.51, "Ag": -0.18, "Zn": -0.11}, "charges_of_unlike_sites_e": {"Zn1": -0.16, "Zn2": -0.24, "Zn3": 0.07}, "mean_basin_volumes_Å3": {"Mn": 13.4, "Ag": 17.2, "Zn": 14.6}}, "ground_state": {"method": "r²SCAN", "program": "our DFT code", "energy_above_hull_meV_per_atom": 7, "magnetic_order": "antiferromagnetic"}, "run_times": {"this_property": ["Our DFT code, r²SCAN single point with Bader charges (20 atoms, 360 k-points, spin-polarised): 63 s on 16 vCPUs (AMD EPYC)."]}}